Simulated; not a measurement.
{"formula": "BaLa4Ag5", "space_group": "P4/mmm", "property": "Bader charges", "method": {"name": "r²SCAN, with Bader's analysis of the density", "program": "our DFT code", "known_error": "In our tests on over 100 crystals, our DFT code's and VASP's mean charges of an element differed by 0.01 e in the median, and by about 0.3 e at most, in perchlorates, where our DFT code's match a calculation with all the electrons."}, "notes": ["Sites are numbered by element in the order of the structure's list, and are given only where an element's atoms differ by 0.05 e or more.", "A Bader charge is not an oxidation state: in a salt it's usually smaller, and in an alloy it also counts how the atoms share the space.", "Our own script averages the atoms' charges, and gives any maximum of the density on a bond between two like atoms of a non-metal or metalloid to those atoms.", "Electrons between the atoms, as in an electride, count as an atom's unless the density has a maximum there."], "values": {"mean_charges_e": {"Ba": 1.1, "La": 1.33, "Ag": -1.29}, "charges_of_unlike_sites_e": {"Ag1": -1.34, "Ag2": -1.24, "Ag3": -1.31}, "mean_basin_volumes_Å3": {"Ba": 29.8, "La": 25.0, "Ag": 31.8}}, "structure": {"cell": {"a": 3.868, "c": 19.297}, "sites": [["Ba", "1a", 0, 0, 0], ["La", "2g", 0, 0, 0.2082], ["La", "2g", 0, 0, 0.4033], ["Ag", "1d", 0.5, 0.5, 0.5], ["Ag", "2h", 0.5, 0.5, 0.12], ["Ag", "2h", 0.5, 0.5, 0.304]], "relaxed_in": "r²SCAN", "starting_structure": "a calculated one from the Alexandria database"}, "ground_state": {"method": "r²SCAN", "program": "our DFT code", "energy_above_hull_meV_per_atom": 20, "magnetic_order": "none"}, "run_times": {"this_property": ["Our DFT code, r²SCAN single point with Bader charges (10 atoms, 324 k-points): 33 s on 4 vCPUs (AMD EPYC)."]}}